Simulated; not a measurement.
{"step": "Ru(chd)(CO)2* → Ru(CO)2* + chd*", "abbreviations": {"chd": "1,3-cyclohexadiene, C6H8"}, "face": "Ru(0001)", "about": "Part of a network of reactions for the thermal atomic layer deposition of Ru on itself. The slab was cut from the crystal at rev-vdW-DF2's lattice (a = 2.711, c = 4.276 Å), and is 6.4 Å thick, with its lowest 50% of atoms held. In rev-vdW-DF2's tests of this slab with Cl, CO and an adatom, a finer k-mesh than the energies' moved an energy of adsorption by up to 0.01 eV (0.5%), a wider cell (where the site was the same) by 0.01 eV (0.6%), and more held layers by 0.07 eV (3.3%), where the percentages are of those energies' mean size.", "method": "Plane-wave PAW DFT in our DFT code. rev-vdW-DF2 made the structures and vibrations, from starts that learned potentials proposed, and r²SCAN+rVV10, optB88-vdW and RPBE are single points on those structures. optB88-vdW is close kin to rev-vdW-DF2, so their agreement shows little, and RPBE has no dispersion, so it binds large fragments too weakly. A star marks what is adsorbed. Each fragment is alone in its cell on a clean face, where a film that grows is crowded and rough. Energies are electronic, with no zero-point energy unless they say so. The slab is Ru100, with its lowest 50 atoms held, in a cell of 1.59 nm² by 25 Å, with a dipole correction. Its k-mesh is 2×2 shifted for structures and 3×3 shifted for energies, which are extrapolated from a Gaussian smearing of 0.2 eV. Each energy had a search for lower electronic states. rev-vdW-DF2's also tested for a magnet, and the other methods have spin only where it found one. Wavenumbers are with the slab held still, so by the reduced mass the stretch of a bond to one of its atoms is too low, by up to about half where that atom is much the lighter. Reactants and products are each at their lowest found, and apart, from runs that aren't among those timed here. Atoms count as bonded within 1.22 times the sum of their covalent radii plus 0.1 Å, and hollows of different stacking aren't told apart.", "search": "The learned potential PET-MAD began 32 scans, and refined the lowest, which it also tried at 24 other places. Another learned potential climbed from 32 copies of the lowest tops. DFT tried 1 of the lowest paths, and a lower one may exist. Moves between sites and conformers are taken to be faster than the step. One calculator jumped between all these structures, which is the likely cause of any warning on its trajectory's energy.", "known_errors": ["Against 15 barriers of small molecules on Ru, Rh, Ir and NiAl, derived from measurements (three are those of functionals that match molecular beams, one of them RPBE), the mean absolute error was 0.41 eV (46% of the mean size) in rev-vdW-DF2, 0.50 (55%) in r²SCAN+rVV10, 0.35 (39%) in optB88-vdW and 0.16 (18%) in RPBE. On average rev-vdW-DF2 put the 7 from the gas 0.56 eV (77%) too low, the 5 splittings on the surface 0.29 eV (31%) too low and the 3 recombinations 0.28 eV (22%) too high. In rev-vdW-DF2, 29 differences between them of over 0.2 eV (0.87 on average) were 58% off, and 86% had the right sign. So rev-vdW-DF2 missed our pass mark (0.2 eV and 25%, with differences under 50% off and 85% right in sign). RPBE met it. Trends between faces are barely tested. No measured case had a halogen, a precursor or a large ligand, or was on Mo or a silicide.", "In all 26 whole reactions that were checked against tabulated enthalpies (of metal halides, carbonyls and RuO₄), all four methods put the way from the gaseous precursor to the film too far uphill, by a mean 1.6 to 1.9 eV a molecule (47% to 57% of the mean size). Their spread doesn't show this error, and how it's shared among the steps is unknown.", "A random 162 steps were searched again on PET-MAD alone, about three times as hard and from another seed. In rev-vdW-DF2 its top was over 0.1 eV lower (about 14% of a typical barrier) in 24, and that much higher in 11. Only 10 of the lower ones were converged saddles that lead to the products, and those were at most 0.5 eV lower.", "As a test of the program alone, VASP made r²SCAN+rVV10 single points on the same structures for 1099 steps of smaller fragments without spin. Its barriers differed from our DFT code's by a mean 0.004 eV (0.6% of their mean size), and by at most 0.03."], "outcome": "The top is a saddle that was converged on DFT's forces, with a negative curvature along its mode. DFT relaxations from its two sides gave the structures before and after it. Those could stop at 0.05 eV/Å, so either may be a shelf and no true minimum. It's the highest point of a path of several stages, not all of which DFT followed. The saddle's mode hardly changes the reacting Ru–C distance, so it's mainly another motion, such as a turn, a slide or an approach to the slab.", "top_above_the_reactants_eV": {"rev-vdW-DF2": 1.35, "r²SCAN+rVV10": 1.42, "optB88-vdW": 1.21, "RPBE": 1.43, "range": "0.22 eV, 16% of their mean size (0.21 eV without RPBE)"}, "reaction_energy_eV": {"rev-vdW-DF2": -0.16, "r²SCAN+rVV10": -0.31, "optB88-vdW": -0.04, "RPBE": 0.41, "range": "0.72 eV, 313% of their mean size (0.27 eV without RPBE)", "signs": "differ, but only by RPBE's"}, "rates": {"about": "By transition-state theory, at kT/h over the highest in free energy of the top and the two sides, with no tunnelling, diffusion or count of equivalent paths. Where two fragments meet, a constant is per site, and is to be multiplied by both coverages. The adsorbate's atoms vibrate harmonically on a rigid slab, with imaginary modes and those under 50 cm⁻¹ raised to that, which understates the entropy of what is loosely bound.", "°C": [200, 300, 400], "forward": {"rev-vdW-DF2_zero_point_change_to_the_top_eV": -0.11, "rev-vdW-DF2_prefactor_over_the_top_at_300_°C_per_s": "3.2e+13", "log10_rate_constant_per_s": {"rev-vdW-DF2": [0.3, 2.6, 4.3], "r²SCAN+rVV10": [-0.6, 2.0, 3.7], "optB88-vdW": [1.7, 3.8, 5.3], "RPBE": [-0.6, 1.9, 3.7], "range": [2.3, 1.9, 1.6], "range_without_RPBE": [2.3, 1.8, 1.6]}}, "backward": {"rev-vdW-DF2_zero_point_change_to_the_top_eV": 0.0, "rev-vdW-DF2_prefactor_over_the_top_at_300_°C_per_s": "8.2e+13", "log10_rate_constant_per_s": {"rev-vdW-DF2": [-2.2, 0.7, 2.7], "r²SCAN+rVV10": [-4.6, -1.3, 1.0], "optB88-vdW": [0.5, 2.9, 4.6], "RPBE": [3.0, 5.0, 6.3], "range": [7.6, 6.3, 5.3], "range_without_RPBE": [5.1, 4.2, 3.6]}}}, "in_rev-vdW-DF2": {"apart": {"Ru(chd)(CO)2*": "Ru to 3 Ru; C to 3 Ru (×2); O to 1 Ru (×2)", "Ru(CO)2*": "Ru to 3 Ru; C to 2 Ru; O to 1 Ru; C to 3 Ru", "chd*": "C to 1 Ru (×3); C to 2 Ru; H to 1 Ru"}, "along_the_path": {"before": {"eV_against_the_top_on_the_structures_mesh": -0.93, "parting_Ru1–C4_Å": 2.26, "bonded": "Ru to 3 Ru; C to 1 Ru (×3); C to 2 Ru"}, "top": {"eV_against_the_top_on_the_structures_mesh": 0.0, "parting_Ru1–C4_Å": 2.59, "bonded": "Ru to 3 Ru; C to 1 Ru (×4)"}, "after": {"eV_against_the_top_on_the_structures_mesh": -1.08, "parting_Ru1–C4_Å": 3.74, "bonded": "Ru to 3 Ru; C to 2 Ru; C to 1 Ru (×5); H to 1 Ru"}}, "at_the_top": {"bonds_to_the_slab_Å": {"Ru1–Ru(s)": [2.43, 2.64, 2.68], "C2–Ru(s)": [2.21], "C14–Ru(s)": [2.21], "C16–Ru(s)": [2.0], "C18–Ru(s)": [1.98]}, "own_bonds_Å": {"C2–C4": 1.47, "Ru1–H5": 1.98, "C4–C6": 1.36, "C6–C8": 1.5, "C8–C11": 1.53, "C2–C14": 1.5, "C11–C14": 1.53, "Ru1–C16": 2.02, "C16–O17": 1.19, "Ru1–C18": 2.04, "C18–O19": 1.19}, "bader_charge_e": -0.71, "bader_charges_e": {"Ru1": 0.36, "C2": -0.13, "C4": -0.1, "C6": -0.04, "C8": 0.02, "C11": 0.05, "C14": -0.15, "C16": 0.7, "O17": -1.1, "C18": 0.69, "O19": -1.09}, "work_function_eV": {"clean": 5.29, "with_it": 4.97}, "d_band_centre_of_the_bonded_atoms_when_clean_eV": -1.46, "largest_move_of_a_slab_atom_Å": 0.14, "wavenumbers_cm-1": "96i 46 51 61 88 93 104 127 154 177 197 201 245 305 362 378 383 400 411 421 447 485 507 540 684 750 762 829 865 890 896 955 980 1026 1048 1089 1091 1121 1176 1230 1270 1305 1313 1343 1371 1411 1527 1741 1759 2634 2646 2855 2873 2951 2959 2969 3077", "structure_Å": "Ru1 0.00 0.00 2.06; C2 -3.00 1.59 2.21; H3 -3.51 0.66 2.51; C4 -1.71 1.77 2.86; H5 -1.24 0.86 3.34; C6 -1.19 2.99 3.21; H7 -0.20 3.05 3.67; C8 -2.02 4.23 3.14; H9 -1.77 4.90 3.98; H10 -1.76 4.84 2.23; C11 -3.51 3.91 3.12; H12 -4.10 4.82 2.94; H13 -3.79 3.55 4.13; C14 -3.88 2.80 2.14; H15 -4.94 2.50 2.29; C16 -1.48 -1.38 2.08; O17 -2.00 -1.89 3.02; C18 1.66 -1.18 2.10; O19 2.21 -1.54 3.09; Ru(s) -1.34 -1.17 0.10; Ru(s) 1.46 -1.16 0.13; Ru(s) 0.05 1.26 -0.02; Ru(s) -2.70 1.23 0.05; Ru(s) -4.00 3.55 0.07"}}, "notes": ["Whatever has over nine atoms other than H is in a wider cell than the rest. Each energy is taken against its own cell's clean slab."], "notes_on_the_results": {"doubts": ["Ru(CO)2* has a ligand that touches its Ru only by another atom than the usual C, which is 2.55 Å away."]}, "run_times": ["a search for a fragment's poses with the learned potential PET-MAD (119 atoms): 388 s on 16 vCPUs (AMD EPYC).", "a search for a step's saddles with the learned potential PET-MAD, 2 runs (119 atoms): 2,015 to 2,540 s each on 16 vCPUs (AMD EPYC).", "rev-vdW-DF2 search for a saddle and its ends in our DFT code, with the learned potential PET-MAD choosing the steps (119 atoms): 1,338 s on 16 vCPUs (AMD EPYC).", "rev-vdW-DF2 relaxation of a slab in our DFT code (100 atoms): 82 s on 16 vCPUs (AMD EPYC).", "rev-vdW-DF2 single point on a slab in our DFT code, with a search for lower electronic states, 3 runs (100 to 119 atoms): 47 to 808 s each on 16 vCPUs (AMD EPYC).", "r²SCAN+rVV10 single point on a slab in our DFT code, with a search for lower electronic states, 2 runs (100 to 119 atoms): 266 to 433 s each on 16 vCPUs (AMD EPYC).", "optB88-vdW single point on a slab in our DFT code, with a search for lower electronic states, 2 runs (100 to 119 atoms): 78 to 147 s each on 16 vCPUs (AMD EPYC).", "RPBE single point on a slab in our DFT code, with a search for lower electronic states, 2 runs (100 to 119 atoms): 54 to 81 s each on 16 vCPUs (AMD EPYC).", "searches for saddles and their ends with a learned potential, and not DFT (119 atoms): 30 s on one shared H100.", "rev-vdW-DF2 force constants of an adsorbate by finite differences in our DFT code, 4 runs (119 atoms): 760 to 1,095 s each on 16 vCPUs (AMD EPYC)."]}